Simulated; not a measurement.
{"formula": "K4Mo5O15(SeO3)2·2H2O", "space_group": "C2", "property": "Bader charges", "method": {"name": "r²SCAN, with Bader's analysis of the density", "program": "our DFT code", "known_error": "In our tests on over 100 crystals, our DFT code's and VASP's mean charges of an element differed by 0.01 e in the median, and by about 0.3 e at most, in perchlorates, where our DFT code's match a calculation with all the electrons."}, "notes": ["Sites are numbered by element in the order of the structure's list, and are given only where an element's atoms differ by 0.05 e or more.", "A Bader charge is not an oxidation state: in a salt it's usually smaller, and in an alloy it also counts how the atoms share the space.", "Our own script averages the atoms' charges, and gives any maximum of the density on a bond between two like atoms of a non-metal or metalloid to those atoms.", "The remaining notes are on the crystal's structure and ground state.", "In a wide-gap oxide of Ti, V, Nb, Ta, Mo or W, the gap in r²SCAN is typically 0 to 15% below the measured edge of absorption, by our tests."], "values": {"mean_charges_e": {"K": 0.9, "Mo": 2.78, "H": 0.62, "Se": 2.1, "O": -1.05}, "charges_of_unlike_sites_e": {"O1": -1.11, "O2": -1.1, "O3": -0.93, "O4": -0.92, "O5": -1.2, "O6": -1.18, "O7": -1.17, "O8": -1.2, "O9": -1.19, "O10": -1.17, "O11": -1.12, "O12": -1.09, "O13": -0.97, "O14": -0.92, "O15": -0.89, "O16": -0.87, "O17": -1.09, "O18": -1.09, "O19": -0.89, "O20": -0.93, "O21": -0.88, "O22": -1.23, "O23": -0.91, "O24": -1.24}, "mean_basin_volumes_Å3": {"K": 20.6, "Mo": 9.4, "H": 2.1, "Se": 14.2, "O": 16.5}}, "structure": {"cell": {"a": 19.359, "b": 10.112, "c": 11.915, "beta": 108.73}, "sites": [["K", "4c", 0.0097, 0, 0.24], ["K", "4c", 0.1711, 0.1854, 0.7769], ["K", "4c", 0.1795, 0.7874, 0.9202], ["K", "4c", 0.1872, 0.2432, 0.4174], ["Mo", "2a", 0, 0.6666, 0], ["Mo", "2b", 0, 0.3662, 0.5], ["Mo", "4c", 0.1007, 0.1505, 0.0453], ["Mo", "4c", 0.101, 0.8838, 0.5623], ["Mo", "4c", 0.1476, 0.5633, 0.6295], ["Mo", "4c", 0.1492, 0.4665, 0.1103], ["H", "4c", 0.2016, 0.8063, 0.2231], ["H", "4c", 0.1693, 0.7373, 0.3745], ["H", "4c", 0.2036, 0.6109, 0.3424], ["H", "4c", 0.2211, 0.9353, 0.1705], ["Se", "4c", 0.0087, 0.3797, 0.8275], ["Se", "4c", 0.0198, 0.6511, 0.3341], ["O", "2a", 0, 0.0994, 0], ["O", "2b", 0, 0.9274, 0.5], ["O", "4c", 0.0358, 0.7711, 0.919], ["O", "4c", 0.043, 0.2618, 0.4298], ["O", "4c", 0.0565, 0.6966, 0.6308], ["O", "4c", 0.0587, 0.4906, 0.9309], ["O", "4c", 0.0585, 0.2416, 0.8568], ["O", "4c", 0.0595, 0.334, 0.1156], ["O", "4c", 0.061, 0.5409, 0.4445], ["O", "4c", 0.0715, 0.7868, 0.3757], ["O", "4c", 0.0785, 0.424, 0.6357], ["O", "4c", 0.0819, 0.6034, 0.1244], ["O", "4c", 0.1181, 0.9428, 0.7053], ["O", "4c", 0.1296, 0.0927, 0.1888], ["O", "4c", 0.1344, 0.0385, 0.9687], ["O", "4c", 0.1395, 1.0016, 0.4986], ["O", "4c", 0.1678, 0.2953, 0.0565], ["O", "4c", 0.1685, 0.7406, 0.5863], ["O", "4c", 0.1915, 0.5715, 0.779], ["O", "4c", 0.1921, 0.4509, 0.2608], ["O", "4c", 0.2056, 0.4773, 0.5745], ["O", "4c", 0.2122, 0.842, 0.1544], ["O", "4c", 0.209, 0.5573, 0.0617], ["O", "4c", 0.213, 0.7045, 0.3598]], "relaxed_in": "r²SCAN", "starting_structure": "a measured one from the Crystallography Open Database"}, "ground_state": {"method": "r²SCAN", "program": "our DFT code", "energy_above_hull_meV_per_atom": 2, "magnetic_order": "none"}, "run_times": {"this_property": ["Our DFT code, r²SCAN single point with Bader charges (76 atoms, 48 k-points): 1.8 min on 16 vCPUs (AMD EPYC)."]}}